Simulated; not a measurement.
{"material": "amorphous Mg₀.₆Ga₀.₄O₁.₂ on GaSb", "family": "amorphous insulators on silicon, germanium and other cubic channels", "design": {"channel": "GaSb", "host": "Mg", "guest": "Ga", "share": 0.4, "nitrogen": 0}, "what": "band alignment of amorphous Mg₀.₆Ga₀.₄O₁.₂ and GaSb(001), as the mean of 10 stacks", "method": "A stack is periodic, with two abrupt interfaces on GaSb(001), and has no native oxide, interlayer, hydrogen or fixed charge. Both of the channel's faces end in Ga. The insulator has just enough extra anions to take the electrons of the faces' cut bonds. The insulator was melted and quenched between the faces by the learned potential PET-MAD, with every mass set to 25 u, under restraints that keep the channel whole, its back bonds free of anions, the anions apart and the film unpolarised. Then r²SCAN relaxed it for up to about eight steps at one k-point, with the channel's inner planes held, and lined up the two sides by the potentials at their atoms. The insulator's edges are medians over 6 cells of the glass alone, which PET-MAD quenched and r²SCAN relaxed. They are from PBE0 with 1/ε∞ of exact exchange, in one snapshot of PET-MAD's zero-point and 300 K vibrations. The channel's edges are HSE06's at r²SCAN's lattice, with the valence edge raised as spin–orbit coupling raises r²SCAN's. The code is our DFT code, but for the channel's lattice and spin–orbit shift and the glass's ε∞, which are VASP's. The optical permittivity is from r²SCAN in VASP.", "check_against_measurements": {"summary": "This method failed its check, against internal photoemission from one group on 12 channels and photoemission from seven groups on silicon. Between channels, a change in the insulator's conduction edge over the channel's valence edge was 0.68 eV off (root mean square), where 0.5 was allowed and predicting no change gives 0.70. A change of insulator was 0.69 eV off for electrons, against 0.64, and 0.87 for holes, against 0.92. Without silica, both were about twice as far off as predicting no change. Against internal photoemission, the conduction edges of insulators other than silica lay 0.5 eV too low on silicon, on average, and 0.5 eV too high on germanium. Barriers for holes were 0.7 eV too high on average, and Al₂O₃'s and HfO₂'s on silicon 0.9 to 2.3 eV too high. Nine of the alloy channels weren't compared, SiGe among them. The channel's gap, which the barrier for electrons subtracts, is unchecked, as are the density, the permittivity and the bonds.", "properties": {}}, "caveats": ["The potential feels no long-range field, and it sets where the ions near the interface end up, and so the interface's dipole. Melting eight pairs again in r²SCAN moved their mean barriers by up to 0.7 eV, and the standard errors leave that out.", "A stack has a gap if r²SCAN gives it over 0.3 eV at its one k-point. The others are averaged in, and the mean is unsound if they are the majority.", "By our own rule, a cell is partly crystallised if its cations' strongest Bragg peak is over half a perfect crystal's. Glassy ones have 0.15 to 0.4 of it, and some lie between.", "The hybrid's gaps of these glasses can miss those of real films by about 2 eV either way. Silica's is 9.9 eV against a measured 8.9 (Afanas'ev and Stesmans, 2000)."], "percent_of_stacks_with_a_gap": 100.0, "channel_gap_ev": 0.516, "values": {"electron_barrier_ev": 0.905, "hole_barrier_ev": 3.893, "insulator_gap_ev": 5.314, "density_g_cm3": 3.887, "optical_permittivity": 3.088}, "standard_errors_of_sampling": {"electron_barrier_ev": 0.135, "hole_barrier_ev": 0.142, "insulator_gap_ev": 0.079, "density_g_cm3": 0.028, "optical_permittivity": 0.015}, "standard_deviation_between_stacks_ev": 0.407, "with_the_glass_edges_from": {"r2scan": {"electron_barrier_ev": 0.188, "hole_barrier_ev": 2.347}, "hse06": {"electron_barrier_ev": 0.453, "hole_barrier_ev": 3.146}, "dielectric_dependent_pbe0_at_rest": {"electron_barrier_ev": 1.008, "hole_barrier_ev": 4.045}}, "partly_crystallised_but_counted_with_the_rest": {"stacks": "0 of 10", "cells_of_the_glass": "0 of 6"}, "definitions": "The barrier for holes is the channel's valence edge less the insulator's, and that for electrons is the insulator's conduction edge less the channel's. By our own rule, the glass's valence edge passes over one filled level for every 20 anions, which in oxides usually puts it 0.2 to 0.7 eV under the highest, and with nitrogen can put it further. Its conduction edge passes over up to as many empty levels that are spread over fewer than ten atoms.", "run_times": ["r²SCAN and HSE06 on the channel's crystal in our DFT code (8 atoms): 64 s on 16 vCPUs (AMD EPYC).", "melt, quench and vibrations of the glass with PET-MAD, 6 runs (132 atoms): 2,598 to 3,046 s each on 4 vCPUs (AMD EPYC).", "r²SCAN relaxation of the glass in our DFT code, 6 runs (132 atoms): 172 to 951 s each on 16 vCPUs (AMD EPYC, Intel Xeon).", "levels of the glass in our DFT code, once with HSE06 and twice with dielectric-dependent PBE0, 6 runs (132 atoms): 370 to 1,791 s each on 16 vCPUs (AMD EPYC, Intel Xeon).", "melt and quench of the insulator on the channel with PET-MAD, 10 runs (298 atoms): 902 to 1,756 s each on 16 vCPUs (AMD EPYC, Intel Xeon).", "r²SCAN relaxation of the stack in our DFT code, 10 runs (298 atoms): 430 to 1,107 s each on 16 vCPUs (AMD EPYC, Intel Xeon)."]}